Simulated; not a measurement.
{"material": "amorphous Sb₆Se₉₄", "nominal_atomic_percent": {"Sb": 6.0, "Se": 94.0}, "how_its_cells_were_made": "A learned potential (a NEP) cooled 6 melts of about 100 atoms (starting temperature 1200 K) at 0.7 K/ps, under 0.3 GPa, and another, PET-MAD, annealed them. VASP, in r²SCAN+rVV10 without spin, then relaxed each glass's atoms and volume at 0 K. The melts were cooled under a load, which was chosen to bring six trial glasses near their measured densities. So fast a quench leaves more disorder than a real glass has, and the composition may really crystallise or unmix.", "cell": "Number 2 of 6. One cell's values scatter about the glass's.", "atoms_in_the_cell": {"Sb": 6, "Se": 94}, "structure": {"method": "A learned potential's quench, last relaxed in r²SCAN+rVV10 by our DFT code.", "cubic_cell_side_angstrom": 14.588, "positions_angstrom": {"Sb": [[0.18, 0.96, 13.68], [4.74, 13.05, 4.2], [10.47, 12.38, 2.41], [13.31, 0.42, 3.59], [3.63, 5.28, 12.9], [2.35, 12.45, 0.3]], "Se": [[7.23, 1.18, 5.08], [10.19, 5.47, 3.91], [1.58, 12.97, 7.3], [9.8, 10.78, 11.73], [8.31, 13.72, 5.39], [8.52, 6.03, 12.01], [9.57, 14.14, 13.18], [2.79, 7.39, 5.71], [5.7, 14.52, 7.75], [8.69, 7.14, 4.68], [2.5, 5.29, 1.68], [12.81, 7.21, 0.89], [2.8, 0.82, 14.45], [11.62, 14.58, 1.66], [10.55, 14.3, 8.4], [7.04, 4.88, 1.67], [12.99, 5.02, 14.5], [7.46, 10.7, 7.13], [12.39, 10.65, 1.96], [0.36, 10.87, 4.79], [7.97, 9.56, 1.75], [0.75, 5.34, 3.25], [0.67, 8.41, 8.52], [13.78, 13.21, 7.51], [14.3, 4.01, 6.53], [6.27, 14.15, 11.45], [8.44, 2.26, 3.35], [3.83, 1.29, 8.28], [4.59, 3.21, 3.49], [14.48, 13.04, 14.04], [11.5, 2.11, 11.13], [13.15, 8.15, 11.88], [11.62, 1.87, 4.9], [7.97, 4.33, 6.73], [5.76, 2.51, 12.79], [8.01, 2.41, 12.15], [9.09, 4.18, 13.29], [3.45, 11.97, 12.41], [12.86, 11.65, 10.77], [4.21, 3.31, 7.19], [9.95, 3.37, 7.44], [6.12, 8.88, 6.4], [3.6, 10.65, 4.3], [1.6, 13.41, 2.76], [8.21, 8.01, 14.58], [10.32, 9.14, 9.07], [6.7, 12.15, 10.35], [10.57, 12.04, 13.59], [6.98, 4.49, 8.93], [12.8, 10.49, 4.38], [5.47, 9.24, 4.18], [14.32, 10.17, 11.84], [2.58, 0.91, 2.23], [3.84, 14.1, 11.67], [3.2, 8.75, 0.65], [12.51, 0.53, 9.79], [1.32, 4.14, 12.33], [6.44, 8.18, 9.82], [12.69, 5.69, 6.81], [5.93, 5.23, 3.69], [9.05, 1.41, 8.6], [1.8, 6.91, 0.12], [11.64, 8.19, 13.71], [11.4, 12.53, 4.85], [6.28, 13.04, 14.58], [1.01, 7.49, 4.2], [0.75, 0.67, 11.11], [14.32, 2.39, 2.09], [4.91, 11.79, 1.43], [7.23, 12.4, 3.74], [13.05, 2.03, 6.77], [9.76, 6.85, 8.59], [2.32, 2.47, 10.9], [5.1, 8.37, 11.87], [12.23, 3.41, 1.39], [13.0, 11.21, 8.42], [6.23, 0.65, 0.81], [9.74, 10.12, 7.04], [2.98, 3.47, 5.16], [3.11, 7.31, 11.35], [11.39, 1.09, 13.25], [10.46, 5.94, 10.56], [2.02, 11.92, 9.37], [6.32, 6.58, 0.15], [12.23, 6.38, 4.6], [1.32, 10.16, 1.01], [8.52, 0.84, 1.5], [7.46, 10.64, 12.02], [9.54, 8.91, 3.35], [5.54, 6.35, 8.71], [2.64, 9.77, 8.86], [4.96, 3.97, 11.06], [1.94, 6.62, 7.77], [4.73, 12.61, 6.81]]}}, "density": {"method": "The volume that VASP's r²SCAN+rVV10 gave after the learned potential's quench.", "known_error": "It was about 4% under the measured density in 32 chalcogenide glasses and films.", "g_per_cm3": 4.36}, "thermal_conductivity": {"method": "Calculated by the harmonic theory of Allen and Feldman, in r²SCAN+rVV10 without spin, by our plane-wave PAW DFT code. That relaxed the cell's atoms again at its volume, to 0.003 eV/Å, and found its force constants by perturbation theory, at 300 eV and Γ. They were interpolated to 4×4×4 wavevectors. The long-ranged forces of the Born charges are left out in this cell, where the filled and empty levels at that k-point, which may be a defect's, lie within 0.5 eV, and the levels there are smeared by 0.05 eV. A mode's diffusivity sums its couplings to the others by the heat flux, and we gave that sum's delta function a Gaussian's standard deviation of 0.33 meV, which is four spacings of the lower half of the modes. The modes have Bose–Einstein statistics, and the structure is frozen at every temperature. Anharmonicity, the long free paths of sound waves, any electrons' heat and a film's interfaces are left out.", "known_error": "It usually reads low, and it failed its check on changes. For about 35 chalcogenide glasses and films at room temperature, it gave a median of about 0.75 of the measured value, and 0.6 to 1.15 for eight in ten. Most bulk selenides read about 0.7, as did Ge₂Sb₂Te₅, the best-measured film, while one laboratory's films and two Te-rich glasses mostly read high. It followed the changes among bulk Ge–Ga–Se glasses, but among like tellurides it did worse than assuming none. Other temperatures are unchecked, and many such glasses soften or crystallise below 600 K.", "at_300_k_w_per_m_k": 0.132, "along_x_y_and_z_at_300_k_w_per_m_k": [0.115, 0.145, 0.136], "by_temperature_w_per_m_k": {"100 K": 0.123, "150 K": 0.128, "200 K": 0.13, "250 K": 0.131, "300 K": 0.132, "400 K": 0.132, "500 K": 0.133, "600 K": 0.133}}, "run_times": ["r²SCAN+rVV10 relaxation, perturbation theory and Allen–Feldman sums in our DFT code (100 atoms): 953 s on 16 vCPUs (AMD EPYC)."]}